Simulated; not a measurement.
{"formula": "Cu6OF11", "space_group": "P1", "property": "relaxed structure and formation energy", "method": {"name": "r²SCAN", "program": "dft", "known_error": "On oxides and halides in our tests, it missed measured formation enthalpies by 0.07 eV per atom and volumes by 1% on average. Its competing phases and elements may have used any of our builds. Put on one zero, their energies agreed within 0.13 meV per atom in nine of ten, but about one magnetic run in fifty ended in another state."}, "notes": ["The hull is built from a list of measured and predicted phases of these elements, in the same method. Most of those were relaxed by a learned potential and then loosely by DFT, which in a few left the potential's cell as it was.", "In our tests the cohesive energies of 22 transition metals missed by 0.4 eV per atom on average, and a compound carries its elements' errors in proportion.", "A label such as Cu1 counts that element's sites, in the structure's order.", "The formation energy is relative to fcc Cu, O₂ molecules and F₂ molecules.", "r²SCAN can choose the wrong magnetic order, or give one to a crystal that really has none."], "caution": "Some of these results are doubtful; see the notes after them.", "values": {"formation_energy_eV_per_atom": -1.686, "energy_above_hull_meV_per_atom": 38, "cohesive_energy_eV_per_atom": 3.68, "band_gap_eV": 0.4, "density_g_per_cm3": 5.01, "volume_Å3_per_atom": 11.17, "magnetic_order": "ferrimagnetic", "kind_of_order_is_decided_in_this_method": false, "net_moment_μB_per_formula_unit": 1.0, "dimensions_of_bonding": 3, "is_polar": true, "nearest_neighbours_Å": {"Cu–O": 1.83, "Cu–F": 1.88}, "neighbours": {"Cu1": "5 F (4 at 1.91 to 1.93 and 1 at 2.20 Å) and 1 O at 1.95 Å [CuF₅O octahedron, uneven bonds, angles 76 to 103°]", "Cu2, Cu4 and Cu5": "6 F (4 at 1.88 to 1.94 and 2 at 2.29 to 2.32 Å) [CuF₆ octahedron, uneven bonds, angles 73 to 109°]", "Cu3 and Cu6": "1 O at 1.83 to 1.84 Å and 5 F (3 at 1.92 to 1.95 and 2 at 2.30 to 2.36 Å) [CuOF₅ octahedron, uneven bonds, angles 75 to 111°]", "O": "3 Cu (1 at 1.83, 1 at 1.84 and 1 at 1.95 Å)", "F1, F2, F3, F4, F5, F7, F8 and F10": "3 Cu (2 at 1.89 to 1.95 and 1 at 2.30 to 2.36 Å, the nearest two 129 to 140° apart)", "F6, F9 and F11": "3 Cu (2 at 1.88 to 1.94 and 1 at 2.20 to 2.30 Å, the nearest two 124 to 135° apart)"}, "shortest_distances_of_other_pairs_Å": {"Cu–Cu": 3.06}, "lowest_mixture_of_other_formulas": [{"formula": "CuF2", "space_group": "P2_1/c", "share_of_atoms": 0.833, "formation_energy_eV_per_atom": -1.833, "structure_is_from": "the Materials Project"}, {"formula": "Cu2OF2", "space_group": "C2/c", "share_of_atoms": 0.139, "formation_energy_eV_per_atom": -1.414, "structure_is_from": "our own calculations"}, {"formula": "O2", "space_group": "C2/m", "share_of_atoms": 0.028, "formation_energy_eV_per_atom": -0.028, "structure_is_from": "the Materials Project"}], "energy_above_that_mixture_meV_per_atom": 38}, "structure": {"cell": {"a": 5.613, "b": 5.909, "c": 7.024, "alpha": 74.38, "beta": 72.2, "gamma": 66.95}, "sites": [["Cu", "1a", 0, 0, 0], ["Cu", "1a", 0.0078, 0.0143, 0.4876], ["Cu", "1a", 0.3151, 0.3839, 0.1505], ["Cu", "1a", 0.3309, 0.3501, 0.6534], ["Cu", "1a", 0.6752, 0.6735, 0.8266], ["Cu", "1a", 0.6922, 0.685, 0.3167], ["O", "1a", 0.0283, 0.6718, 0.1655], ["F", "1a", 0.0814, 0.1108, 0.1975], ["F", "1a", 0.2407, 0.2817, 0.4403], ["F", "1a", 0.3267, 0.7383, 0.4722], ["F", "1a", 0.3576, 0.9561, 0.8422], ["F", "1a", 0.4062, 0.4445, 0.8596], ["F", "1a", 0.5976, 0.5962, 0.1123], ["F", "1a", 0.631, 0.096, 0.135], ["F", "1a", 0.692, 0.295, 0.5039], ["F", "1a", 0.7617, 0.7626, 0.5412], ["F", "1a", 0.9238, 0.9267, 0.7806], ["F", "1a", 0.9769, 0.3708, 0.8176]], "relaxed_in": "r²SCAN", "before_relaxation": {"source": "a calculated one from the Materials Project", "space_group": "P1", "cell": {"a": 5.561, "b": 5.83, "c": 7.066, "alpha": 73.76, "beta": 72.5, "gamma": 67.83}, "sites": [["Cu", "1a", 0, 0, 0], ["Cu", "1a", 0.0109, 0.0111, 0.4874], ["Cu", "1a", 0.3131, 0.3776, 0.1514], ["Cu", "1a", 0.3356, 0.3433, 0.6549], ["Cu", "1a", 0.6732, 0.6727, 0.8267], ["Cu", "1a", 0.69, 0.6813, 0.3168], ["O", "1a", 0.0363, 0.6749, 0.1861], ["F", "1a", 0.0835, 0.1268, 0.193], ["F", "1a", 0.2499, 0.2557, 0.4517], ["F", "1a", 0.3217, 0.7255, 0.4713], ["F", "1a", 0.3599, 0.9636, 0.8432], ["F", "1a", 0.4089, 0.4504, 0.8557], ["F", "1a", 0.5997, 0.5824, 0.1133], ["F", "1a", 0.6266, 0.08, 0.1384], ["F", "1a", 0.7023, 0.2993, 0.5045], ["F", "1a", 0.7545, 0.7737, 0.5418], ["F", "1a", 0.9237, 0.9088, 0.7877], ["F", "1a", 0.9734, 0.366, 0.8177]]}}, "notes_on_the_results": {"notes": ["DFT reaches this structure both by itself and after a learned potential has taken the relaxation's first steps. No distortion of lower symmetry was looked for, except any that an order of spins or orbitals brings, so the crystal may be unstable against one.", "Through their 1 O and 5 F, Cu1, Cu3 and Cu6 each share edges with 2 Cu, and corners with 8 Cu (Cu–O/F–Cu 121 to 140°). Through their 6 F, Cu2, Cu4 and Cu5 each share edges with 2 Cu, and corners with 8 Cu (Cu–F–Cu 121 to 136°).", "Another structure of this formula, one from the Materials Project in space group P1 too, lies 5 meV per atom above the crystal, which counts as a tie, and has nearly the same volume.", "The magnetic order is undecided, since the lowest states are too close to rank with confidence.", "Whether the band gap is direct is left open, since the calculated cell is nearly 3 copies of a smaller one, whose bands it folds together.", "Without a U, the gap in r²SCAN of a compound with moments on an open d shell can be several times too narrow."]}, "run_times": {"relaxation_and_ground_state": ["The learned potential PET-MAD, first guess at the structure, which DFT may not use (18 atoms): 14 s on 4 vCPUs (AMD EPYC).", "r²SCAN single point, 79 runs: from 7 s (18 atoms, 48 k-points, spin-polarised) to 3.5 min (36 atoms, 112 k-points, spin-polarised) on 16 vCPUs, summing to 42 min.", "r²SCAN relaxation, 10 runs (spin-polarised): from 26 s (18 atoms, 48 k-points, 4 steps) to 4.9 min (18 atoms, 210 k-points, 11 steps) on 16 vCPUs, summing to 14 min.", "r²SCAN single point with band energies, 3 runs (18 atoms, 224 k-points, spin-polarised): from 29 s (bands at 15 k-points) to 79 s (bands at 358 k-points) on 16 vCPUs (AMD EPYC), summing to 2.4 min.", "Together these used 16 vCPU-hours."]}}